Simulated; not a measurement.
{"step": "CNC(CH2)NC* → CH2CNC* + CN*", "face": "Ru(0001)", "about": "Part of a network of reactions for the thermal atomic layer deposition of Ru on itself. The slab was cut from the crystal at rev-vdW-DF2's lattice (a = 2.711, c = 4.276 Å), and is 6.4 Å thick, with its lowest 50% of atoms held. In rev-vdW-DF2's tests of this slab with Cl, CO and an adatom, a finer k-mesh than the energies' moved an energy of adsorption by up to 0.01 eV (0.5%), a wider cell (where the site was the same) by 0.01 eV (0.6%), and more held layers by 0.07 eV (3.3%), where the percentages are of those energies' mean size.", "method": "Plane-wave PAW DFT in our DFT code. rev-vdW-DF2 made the structures and vibrations, from starts that learned potentials proposed, and r²SCAN+rVV10, optB88-vdW and RPBE are single points on those structures. optB88-vdW is close kin to rev-vdW-DF2, so their agreement shows little, and RPBE has no dispersion, so it binds large fragments too weakly. A star marks what is adsorbed. Each fragment is alone in its cell on a clean face, where a film that grows is crowded and rough. Energies are electronic, with no zero-point energy unless they say so. The slab is Ru64, with its lowest 32 atoms held, in a cell of 1.02 nm² by 25 Å, with a dipole correction. Its k-mesh is 2×2 shifted for structures and 3×3 shifted for energies, which are extrapolated from a Gaussian smearing of 0.2 eV. Each energy had a search for lower electronic states. rev-vdW-DF2's also tested for a magnet, and the other methods have spin only where it found one. Wavenumbers are with the slab held still, so by the reduced mass the stretch of a bond to one of its atoms is too low, by up to about half where that atom is much the lighter. Reactants and products are each at their lowest found, and apart, from runs that aren't among those timed here. Atoms count as bonded within 1.22 times the sum of their covalent radii plus 0.1 Å, and hollows of different stacking aren't told apart.", "search": "The learned potential PET-MAD began 18 scans and 40 guesses with the bonds half made, and refined the lowest, which it also tried at 24 other places. Another learned potential climbed from 32 copies of the lowest tops. DFT tried 1 of the lowest paths, and a lower one may exist. Moves between sites and conformers are taken to be faster than the step. One calculator jumped between all these structures, which is the likely cause of any warning on its trajectory's energy.", "known_errors": ["Against 15 barriers of small molecules on Ru, Rh, Ir and NiAl, derived from measurements (three are those of functionals that match molecular beams, one of them RPBE), the mean absolute error was 0.41 eV (46% of the mean size) in rev-vdW-DF2, 0.50 (55%) in r²SCAN+rVV10, 0.35 (39%) in optB88-vdW and 0.16 (18%) in RPBE. On average rev-vdW-DF2 put the 7 from the gas 0.56 eV (77%) too low, the 5 splittings on the surface 0.29 eV (31%) too low and the 3 recombinations 0.28 eV (22%) too high. In rev-vdW-DF2, 29 differences between them of over 0.2 eV (0.87 on average) were 58% off, and 86% had the right sign. So rev-vdW-DF2 missed our pass mark (0.2 eV and 25%, with differences under 50% off and 85% right in sign). RPBE met it. Trends between faces are barely tested. No measured case had a halogen, a precursor or a large ligand, or was on Mo or a silicide.", "A random 162 steps were searched again on PET-MAD alone, about three times as hard and from another seed. In rev-vdW-DF2 its top was over 0.1 eV lower (about 14% of a typical barrier) in 24, and that much higher in 11. Only 10 of the lower ones were converged saddles that lead to the products, and those were at most 0.5 eV lower.", "As a test of the program alone, VASP made r²SCAN+rVV10 single points on the same structures for 1099 steps of smaller fragments without spin. Its barriers differed from our DFT code's by a mean 0.004 eV (0.6% of their mean size), and by at most 0.03."], "outcome": "The top is a saddle that was converged on DFT's forces, with a negative curvature along its mode. DFT relaxations from its two sides gave the structures before and after it. Those could stop at 0.05 eV/Å, so either may be a shelf and no true minimum.", "top_above_the_reactants_eV": {"rev-vdW-DF2": 1.08, "r²SCAN+rVV10": 1.14, "optB88-vdW": 1.07, "RPBE": 1.06, "range": "0.08 eV, 7% of their mean size (0.07 eV without RPBE)"}, "reaction_energy_eV": {"rev-vdW-DF2": 0.17, "r²SCAN+rVV10": 0.11, "optB88-vdW": 0.14, "RPBE": 0.07, "range": "0.10 eV, 82% of their mean size (0.06 eV without RPBE)", "signs": "agree"}, "rates": {"about": "By transition-state theory, at kT/h over the highest in free energy of the top and the two sides, with no tunnelling, diffusion or count of equivalent paths. Where two fragments meet, a constant is per site, and is to be multiplied by both coverages. The adsorbate's atoms vibrate harmonically on a rigid slab, with imaginary modes and those under 50 cm⁻¹ raised to that, which understates the entropy of what is loosely bound.", "°C": [200, 300, 400], "forward": {"rev-vdW-DF2_zero_point_change_to_the_top_eV": -0.09, "rev-vdW-DF2_prefactor_over_the_top_at_300_°C_per_s": "2.1e+13", "log10_rate_constant_per_s": {"rev-vdW-DF2": [2.7, 4.7, 6.0], "r²SCAN+rVV10": [2.1, 4.1, 5.6], "optB88-vdW": [2.8, 4.7, 6.1], "RPBE": [2.9, 4.8, 6.2], "range": [0.8, 0.7, 0.6], "range_without_RPBE": [0.7, 0.6, 0.5]}}, "backward": {"rev-vdW-DF2_zero_point_change_to_the_top_eV": 0.01, "rev-vdW-DF2_prefactor_over_the_top_at_300_°C_per_s": "2.4e+12", "log10_rate_constant_per_s": {"rev-vdW-DF2": [2.7, 4.4, 5.5], "r²SCAN+rVV10": [1.4, 3.3, 4.6], "optB88-vdW": [2.4, 4.1, 5.3], "RPBE": [1.7, 3.6, 4.9], "range": [1.3, 1.1, 0.9], "range_without_RPBE": [1.3, 1.1, 0.9]}}}, "in_rev-vdW-DF2": {"apart": {"CNC(CH2)NC*": "C to 3 Ru (×2); N to 1 Ru (×2); C to 1 Ru", "CN*": "C to 3 Ru; N to 2 Ru", "CH2CNC*": "C to 3 Ru; N to 1 Ru; C to 2 Ru; C to 1 Ru"}, "along_the_path": {"before": {"eV_against_the_top_on_the_structures_mesh": -1.08, "parting_N2–C3_Å": 1.4, "bonded": "C to 3 Ru (×2); N to 1 Ru (×2); C to 1 Ru"}, "top": {"eV_against_the_top_on_the_structures_mesh": 0.0, "parting_N2–C3_Å": 2.01, "bonded": "C to 3 Ru (×2); N to 1 Ru (×2); C to 2 Ru; C to 1 Ru"}, "after": {"eV_against_the_top_on_the_structures_mesh": -0.5, "parting_N2–C3_Å": 2.99, "bonded": "C to 3 Ru (×3); N to 2 Ru; C to 1 Ru; N to 1 Ru"}}, "at_the_top": {"bonds_to_the_slab_Å": {"C1–Ru(s)": [2.04, 2.06, 2.18], "N2–Ru(s)": [2.19], "C3–Ru(s)": [2.22, 2.32], "C4–Ru(s)": [2.2], "N7–Ru(s)": [2.14], "C8–Ru(s)": [2.01, 2.04, 2.08]}, "own_bonds_Å": {"C1–N2": 1.26, "C3–C4": 1.44, "C4–H5": 1.09, "C4–H6": 1.1, "C3–N7": 1.38, "N7–C8": 1.37}, "bader_charge_e": -1.42, "bader_charges_e": {"C1": 0.27, "N2": -0.97, "C3": 0.28, "C4": -0.12, "H5": 0.06, "H6": 0.06, "N7": -1.0, "C8": 0.01}, "work_function_eV": {"clean": 5.3, "with_it": 5.39}, "d_band_centre_of_the_bonded_atoms_when_clean_eV": -1.46, "largest_move_of_a_slab_atom_Å": 0.14, "wavenumbers_cm-1": "378i 174 243 255 306 320 351 417 426 455 481 502 510 610 624 859 899 1016 1106 1251 1384 1439 2979 3061", "structure_Å": "C1 0.00 0.00 1.43; N2 -0.81 -0.63 2.18; C3 -2.60 0.21 1.79; C4 -3.72 -0.60 2.19; H5 -3.46 -1.58 2.59; H6 -4.48 -0.07 2.78; N7 -2.48 1.56 2.03; C8 -1.56 2.28 1.31; Ru(s) -1.54 -0.81 0.12; Ru(s) -0.10 1.58 0.12; Ru(s) 1.27 -0.82 0.05; Ru(s) -2.97 1.58 -0.05; Ru(s) -4.26 -0.80 0.07; Ru(s) -1.54 3.93 0.12"}}, "run_times": ["a search for a fragment's poses with the learned potential PET-MAD (72 atoms): 233 s on 16 vCPUs (AMD EPYC).", "a search for a step's saddles with the learned potential PET-MAD (72 atoms): 232 s on 16 vCPUs (AMD EPYC).", "rev-vdW-DF2 search for a saddle and its ends in our DFT code, with the learned potential PET-MAD choosing the steps (72 atoms): 273 s on 16 vCPUs (AMD EPYC).", "rev-vdW-DF2 relaxation of a slab in our DFT code (64 atoms): 29 s on 16 vCPUs (AMD EPYC).", "rev-vdW-DF2 single point on a slab in our DFT code, with a search for lower electronic states, 3 runs (64 to 72 atoms): 18 to 385 s each on 16 vCPUs (AMD EPYC).", "r²SCAN+rVV10 single point on a slab in our DFT code, with a search for lower electronic states, 2 runs (64 to 72 atoms): 115 to 143 s each on 16 vCPUs (AMD EPYC).", "optB88-vdW single point on a slab in our DFT code, with a search for lower electronic states, 2 runs (64 to 72 atoms): 35 to 54 s each on 16 vCPUs (AMD EPYC).", "RPBE single point on a slab in our DFT code, with a search for lower electronic states, 2 runs (64 to 72 atoms): 31 to 33 s each on 16 vCPUs (AMD EPYC).", "searches for saddles and their ends with a learned potential, and not DFT (72 atoms): 15 s on one shared H100.", "rev-vdW-DF2 force constants of an adsorbate by finite differences in our DFT code, 2 runs (72 atoms): 307 to 378 s each on 16 vCPUs (AMD EPYC)."]}